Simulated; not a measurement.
{"formula": "Sr2Pt4ZnSn3", "space_group": "P-4m2", "property": "Mössbauer parameters", "of": {"nucleus": "119Sn"}, "method": {"name": "r²SCAN", "program": "dft", "known_error": "In our tests its isomer shifts missed 27 measured ones by 0.12 mm/s on average, and its splittings were typically a quarter off, and too large for tin(II)."}, "notes": ["The parameters are for atoms at rest. Velocities are for the γ ray of 23.87 keV. The splitting has the sign of eQVzz, for the excited level's tabulated quadrupole moment Q of −132 mb (Stone, IAEA, INDC(NDS)-0833, 2021). A site's number counts its element's sites in the structure's order.", "The isomer shift is against CaSnO₃ or SnO₂, from the density at the nucleus by a straight line that is fitted to the measured shifts of 27 sites. How well it ranks similar crystals hasn't been tested.", "Spin–orbit coupling is left out, which can move the gradients at and beside Pt and Sn. In our tests it moved some heavy elements' by next to nothing, and Bi's in Bi₂Se₃ by over half."], "values": {"sites": {"Sn1": {"isomer_shift_mm_per_s": 1.69, "quadrupole_splitting_mm_per_s": 0.3, "Vzz_1e21_V_per_m2": -3.61, "asymmetry": 0, "Vzz_axis": "along c"}, "Sn2": {"isomer_shift_mm_per_s": 1.65, "quadrupole_splitting_mm_per_s": 0.2, "Vzz_1e21_V_per_m2": -2.42, "asymmetry": 0.12, "Vzz_axis": "along c (towards a neighbouring Pt)"}}, "mean_isomer_shift_mm_per_s": 1.66}, "structure": {"cell": {"a": 4.643, "c": 10.419}, "sites": [["Sr", "2g", 0, 0.5, 0.2498], ["Pt", "1a", 0, 0, 0], ["Pt", "1b", 0.5, 0.5, 0], ["Pt", "2g", 0, 0.5, 0.6207], ["Zn", "1c", 0.5, 0.5, 0.5], ["Sn", "1d", 0, 0, 0.5], ["Sn", "2g", 0, 0.5, 0.8733]], "relaxed_in": "r²SCAN", "starting_structure": "a calculated one from the Alexandria database"}, "ground_state": {"method": "r²SCAN", "program": "dft", "energy_above_hull_meV_per_atom": 20, "magnetic_order": "none"}, "notes_on_the_results": {"notes": ["By Löwdin's projections, Sn1's valence shell holds 1.40 s and 3.02 p electrons, of which the p orbital along the axis of Vzz holds 1.00 electrons, and the two across it 1.01 each on average; Sn2's valence shell holds 1.37 s and 2.80 p electrons, of which the p orbital along the axis of Vzz holds 0.93 electrons, and the two across it 0.94 each on average. These counts move charge from anions to cations, so they compare only between sites with like neighbours, and to about 0.03 electron. In our tests an imbalance of under 0.2 electron followed the gradient poorly. In a few test crystals an s electron was worth about +3.6 mm/s of shift, and a p electron −0.4."]}, "run_times": {"this_property": ["r²SCAN single point with electric field gradients (10 atoms, 1,800 k-points): 24 s on 16 vCPUs (AMD EPYC).", "r²SCAN single point with electric field gradients (10 atoms, 784 k-points): 43 s on 4 vCPUs (AMD EPYC).", "r²SCAN single point (10 atoms, 384 k-points): 38 s on 4 vCPUs (AMD EPYC).", "Together these used 12 vCPU-minutes."]}}